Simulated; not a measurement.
{"formula": "La2Pd", "space_group": "Pnma", "property": "orbital make-up of the electronic states", "method": {"name": "r²SCAN, with Löwdin's projections of the states", "program": "our DFT code", "known_error": "In our tests on 61 crystals, our DFT code and VASP agreed within 0.05 eV on a centre and 1 point on a share nine times in ten, but another choice of orbitals often changes a share by 10 to 60% of itself, and typically moves a centre by 0.1 eV, or by 0.3 for an early metal's d and 0.7 for a metal's p."}, "notes": ["Our DFT code projects the states on free atoms' orbitals, made orthogonal by Löwdin's method, and our own script averages over energy, so counts and shares are approximate.", "A shell's centre is the mean energy of the middle 80% of its filled states, over all its element's atoms, and its marks are the means around their 10% and 90% points. Its count includes its share of the bonds, so a formally empty shell has one too.", "Energies are from the Fermi level, and states are counted down to −12 eV, or −17 for La 5d. A shell may have gaps between its marks, so its centre is a mean and needn't be a level. Weight in a distant band can pull a mark far out, and the centre too.", "Densities of states are of both spins, and are converged to about 5%, except beside narrow peaks and in dips. Those at the Fermi level are averaged over about 0.1 eV, so beside a steep edge they take in its tail.", "The rest of the states lies in shells that aren't named, such as most elements' outer s, or in no orbital, as between the atoms. Most metals' empty p shells aren't projected on, so their neighbours' counts and shares take in part of that weight.", "The d shell of La is wide enough to take in part of the neighbours' states, so its weight in the filled states and at the Fermi level can be too high.", "The f shell of La is empty in the free atom, so its count is mixed in from other states, and its weight in the filled states and at the Fermi level depends much on the projection."], "values": {"filled_shells": {"La 5d": {"electrons_per_atom": 2.2, "centre_eV": -1.49, "lower_mark_eV": -3.6, "upper_mark_eV": -0.2}, "La 4f": {"electrons_per_atom": 0.1, "centre_eV": -1.69, "lower_mark_eV": -3.5, "upper_mark_eV": -0.1}, "Pd 4d": {"electrons_per_atom": 9.1, "centre_eV": -3.41, "lower_mark_eV": -3.7, "upper_mark_eV": -3.1}}, "states_at_the_fermi_level_per_eV_per_atom": 1.04, "mean_states_per_eV_per_atom_in_ranges_from_the_fermi_level": {"−1.5 to 0 eV": 0.88, "−0.3 to 0 eV": 1.13, "0 to 0.3 eV": 0.94, "0 to 1.5 eV": 1.34}, "shares_at_the_fermi_level_percent": {"La 5d": 71, "La 4f": 7, "Pd 4d": 6, "the rest": 15}, "states_at_the_fermi_level_per_eV_per_atom_of_its_element": {"La 5d": 1.11, "La 4f": 0.11, "Pd 4d": 0.2}}, "structure": {"cell": {"a": 7.345, "b": 5.237, "c": 9.126}, "sites": [["La", "4c", 0.0014, 0.25, 0.1671], ["La", "4c", 0.1438, 0.25, 0.5979], ["Pd", "4c", 0.2434, 0.25, 0.9225]], "relaxed_in": "r²SCAN", "starting_structure": "a calculated one from the Alexandria database"}, "ground_state": {"method": "r²SCAN", "program": "our DFT code", "energy_above_hull_meV_per_atom": 24, "magnetic_order": "none"}, "notes_on_the_results": {"notes": ["Within 1.5 eV of the Fermi level the density of states, per eV and atom and averaged over about 0.1 eV, is highest (2.18) at +1.10 eV. Within 1.5 eV of the Fermi level it is lowest (0.24) at the lower end of that range."]}, "run_times": {"this_property": ["Our DFT code, r²SCAN single point with density of states (12 atoms, 140 k-points, 936-point k-mesh for the density of states): 48 s on 16 vCPUs (AMD EPYC)."]}}